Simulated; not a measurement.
{"formula": "LuSF", "space_group": "R-3m", "property": "orbital make-up of the electronic states", "method": {"name": "r²SCAN, with Löwdin's projections of the states", "program": "our DFT code", "known_error": "In our tests on 61 crystals, our DFT code and VASP agreed within 0.05 eV on a centre and 1 point on a share nine times in ten, but another choice of orbitals often changes a share by 10 to 60% of itself, and typically moves a centre by 0.1 eV, or by 0.3 for an early metal's d and 0.7 for a metal's p."}, "notes": ["Our DFT code projects the states on free atoms' orbitals, made orthogonal by Löwdin's method, and our own script averages over energy, so counts and shares are approximate.", "A shell's centre is the mean energy of the middle 80% of its filled states, over all its element's atoms, and its marks are the means around their 10% and 90% points. Its count includes its share of the bonds, so a formally empty shell has one too.", "What a shell has below the lowest energy that is counted, as in the 2s bands of N, O and F, is left out, so its count can be short.", "Energies are from the valence-band top, and states are counted down to −12 eV. A shell may have gaps between its marks, so its centre is a mean and needn't be a level. Weight in a distant band can pull a mark far out, and the centre too.", "The shares of the highest filled and the lowest empty state are means over any states that are degenerate with them. Those within 0.3 eV can differ, since a flatter band nearby can outweigh that state.", "The rest of the states lies in shells that aren't named, such as most elements' outer s, or in no orbital, as between the atoms. Most metals' empty p shells aren't projected on, so their neighbours' counts and shares take in part of that weight.", "The d shell of Lu is wide enough to take in part of the neighbours' states, so its weight in the filled states can be too high.", "r²SCAN puts Lu's filled 4f levels too high, so their centre is too shallow, and their share of the highest filled states can be too high.", "These states are calculated without spin–orbit coupling, which would split Lu 4f.", "The remaining notes are on the crystal's structure and ground state.", "A real form can lie above another if it is made at high pressure or temperature. DFT can also misrank two forms, as r²SCAN puts rutile above anatase, and hcp Co above bcc.", "The gap in r²SCAN is typically 20 to 30% too narrow, by our tests."], "caution": "The crystal's structure or ground state is in some doubt; see the notes after the results.", "structure": {"cell": {"a": 3.913, "c": 24.841}, "sites": [["Lu", "3a", 0, 0, 0], ["Lu", "3b", 0, 0, 0.5], ["S", "6c", 0, 0, 0.1088], ["F", "6c", 0, 0, 0.3189]], "relaxed_in": "r²SCAN", "starting_structure": "a measured one from the Crystallography Open Database"}, "values": {"filled_shells": {"Lu 5d": {"electrons_per_atom": 1.5, "centre_eV": -4.08, "lower_mark_eV": -11.2, "upper_mark_eV": -1.4}, "Lu 4f": {"electrons_per_atom": 14.0, "centre_eV": -3.74, "lower_mark_eV": -4.0, "upper_mark_eV": -3.6}, "S 3p": {"electrons_per_atom": 4.8, "centre_eV": -1.87, "lower_mark_eV": -3.4, "upper_mark_eV": -0.8}, "F 2p": {"electrons_per_atom": 5.6, "centre_eV": -5.26, "lower_mark_eV": -6.8, "upper_mark_eV": -3.7}}, "shares_within_0.3_eV_of_the_valence_band_top_percent": {"S 3p": 91, "Lu 5d": 5, "Lu 4f": 3, "the rest": 1}, "shares_within_0.3_eV_of_the_conduction_band_bottom_percent": {"Lu 5d": 84, "S 3p": 5, "F 2p": 1, "the rest": 9}, "shares_of_the_highest_filled_state_percent": {"S 3p": 96, "Lu 4f": 3, "the rest": 1}, "shares_of_the_lowest_empty_state_percent": {"Lu 5d": 87, "S 3p": 3, "F 2p": 1, "the rest": 9}}, "ground_state": {"method": "r²SCAN", "program": "our DFT code", "energy_above_hull_meV_per_atom": 22, "magnetic_order": "none"}, "notes_on_the_results": {"notes": ["The remaining notes are on the crystal's structure and ground state.", "The crystal lies 22 meV per atom above another structure of this formula, one from our own calculations in space group Pnma."]}, "run_times": {"this_property": ["Our DFT code, r²SCAN single point with density of states (6 atoms, 8×8×8 k-mesh, 17×17×17 k-mesh for the density of states): 16 s on 16 vCPUs (AMD EPYC)."]}}